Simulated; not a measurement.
{"formula": "La4AuZn", "space_group": "Pnma", "property": "Bader charges", "method": {"name": "r²SCAN, with Bader's analysis of the density", "program": "our DFT code", "known_error": "In our tests on over 100 crystals, our DFT code's and VASP's mean charges of an element differed by 0.01 e in the median, and by about 0.3 e at most, in perchlorates, where our DFT code's match a calculation with all the electrons."}, "notes": ["Sites are numbered by element in the order of the structure's list, and are given only where an element's atoms differ by 0.05 e or more.", "A Bader charge is not an oxidation state: in a salt it's usually smaller, and in an alloy it also counts how the atoms share the space.", "Our own script averages the atoms' charges, and gives any maximum of the density on a bond between two like atoms of a non-metal or metalloid to those atoms.", "Electrons between the atoms, as in an electride, count as an atom's unless the density has a maximum there.", "The values leave out spin–orbit coupling."], "caution": "The crystal's structure or ground state is in some doubt; see the notes after the results.", "values": {"mean_charges_e": {"La": 0.92, "Au": -1.99, "Zn": -1.68}, "charges_of_unlike_sites_e": {"La1": 0.72, "La2": 1.09, "La3": 0.92, "La4": 0.94}, "mean_basin_volumes_Å3": {"La": 28.9, "Au": 36.6, "Zn": 32.2}}, "structure": {"cell": {"a": 8.252, "b": 4.89, "c": 18.275}, "sites": [["La", "4c", 0.0497, 0.25, 0.0677], ["La", "4c", 0.0351, 0.25, 0.7853], ["La", "4c", 0.1377, 0.25, 0.3405], ["La", "4c", 0.1321, 0.25, 0.5602], ["Au", "4c", 0.2827, 0.25, 0.191], ["Zn", "4c", 0.2453, 0.25, 0.9313]], "relaxed_in": "r²SCAN", "starting_structure": "a calculated one from the Alexandria database"}, "ground_state": {"method": "r²SCAN", "program": "our DFT code", "energy_above_hull_meV_per_atom": 41, "magnetic_order": "ferromagnetic", "kind_of_order_is_decided_in_this_method": false}, "notes_on_the_results": {"notes": ["The remaining notes are on the crystal's structure and ground state.", "The magnetic order is undecided, since a rougher run with opposed spins, which are slight within the atomic spheres, ended near or below parallel spins and wasn't followed up. DFT often gives a metal weak moments that the real one lacks, so this one's may not be real."]}, "run_times": {"this_property": ["Our DFT code, r²SCAN single point with Bader charges (24 atoms, 120 k-points, spin-polarised): 2.2 min on 16 vCPUs (AMD EPYC)."]}}